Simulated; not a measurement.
{"material": "amorphous Al₀.₈Ta₀.₂O₁.₂₄N₀.₃₁ on 4H-SiC", "family": "amorphous insulators on GaN and silicon carbide", "design": {"channel": "4H-SiC", "host": "Al", "guest": "Ta", "share": 0.2, "nitrogen": 0.2}, "what": "one cell of amorphous Al₀.₈Ta₀.₂O₁.₂₄N₀.₃₁", "formula": "Al37Ta9N14O57", "method": "Quenched from the melt with the learned potential PET-MAD, which also gave the vibrations, and relaxed with its cell in r²SCAN (our DFT code). The gap with vibrations is from one snapshot, so its difference from the gap at rest is noisy. A gap is at Γ. It passes over one filled level for every 20 anions, and up to as many empty ones that are spread over fewer than ten atoms. The optical permittivity is from r²SCAN in VASP.", "check_against_measurements": {"summary": "Barriers for holes were compared with 18 photoemission values from three groups, mostly of simple oxides on GaN. A change of insulator within one group's values was 0.63 eV off, against 1.03 eV for predicting no change, but among the metal oxides alone it was hardly better than predicting no change. Barriers for electrons failed the same check (1.6 eV off, no better than no change), and oxynitrides, the interface's own dipole and the other properties are unchecked.", "properties": {"barrier for holes": {"bar": "missed, with an error in a change of 0.63 eV, where 0.5 was allowed and predicting no change gives 1.03", "least_change_taken_as_resolved": "0.65 eV"}}, "failed": {"barrier for electrons": "an error in a change of 1.63 eV, against a bar of 0.50 and 1.60 for predicting no change"}}, "known_limit": "Against 12 measured cases on GaN and SiC, ten of this method's conduction edges were within about 0.8 eV, as often high as low. MgO's was about 3 eV too low, and that of an oxide of Al and Ti 1.5 eV too high. So a change in the barrier for electrons between insulators was no better than predicting none.", "caveats": ["By our own rule, a cell is partly crystallised if its cations' strongest Bragg peak is over half a perfect crystal's. Glassy ones have 0.15 to 0.4 of it, and some lie between.", "The hybrid's gaps of these glasses can miss those of real films by about 2 eV either way. Silica's is 9.9 eV against a measured 8.9 (Afanas'ev and Stesmans, 2000), and MgO's barriers on GaN are 2.3 eV for holes and 0.1 for electrons, against a measured 1.2 and 2.8 (Supardan and colleagues, 2019)."], "quench_ps": 13.8, "partly_crystallised": false, "gap_ev": {"r2scan": 3.775, "hse06": 4.771, "dielectric_dependent_pbe0": 5.889, "dielectric_dependent_pbe0_with_vibrations": 5.842}, "cations": {"Al": {"anions_around": 4.378, "median_bond_angstrom": 1.842}, "Ta": {"anions_around": 5.556, "median_bond_angstrom": 2.002}}, "largest_force_left_ev_angstrom": 0.031, "structure_from_learned_potential": {"lattice_angstrom": [[11.154, 0.0, 0.0], [0.0, 11.154, 0.0], [0.0, 0.0, 11.154]], "sites_fractional": [["Al", 0.031, 0.2209, 0.309], ["O", 0.5708, 0.9479, 0.0851], ["Al", 0.4917, 0.7538, 0.6526], ["O", 0.6906, 0.4081, 0.7493], ["O", 0.9219, 0.5079, 0.7679], ["O", 0.5244, 0.8577, 0.5376], ["O", 0.6443, 0.2452, 0.9312], ["Al", 0.003, 0.9262, 0.3785], ["O", 0.9337, 0.3418, 0.3839], ["Al", 0.1888, 0.1166, 0.4517], ["O", 0.4324, 0.3259, 0.8203], ["Ta", 0.5429, 0.5947, 0.1394], ["N", 0.8035, 0.0911, 0.0591], ["N", 0.8632, 0.8682, 0.453], ["Al", 0.8711, 0.239, 0.1208], ["O", 0.8848, 0.7458, 0.7119], ["O", 0.0587, 0.6559, 0.8722], ["O", 0.3157, 0.3493, 0.5935], ["O", 0.3276, 0.4738, 0.4079], ["O", 0.1752, 0.6542, 0.3622], ["O", 0.3483, 0.3053, 0.0127], ["O", 0.9506, 0.0918, 0.8642], ["O", 0.5709, 0.5084, 0.3281], ["O", 0.3451, 0.084, 0.487], ["O", 0.6833, 0.2362, 0.4517], ["Al", 0.0316, 0.3029, 0.8876], ["Ta", 0.3215, 0.1769, 0.8806], ["O", 0.0555, 0.9937, 0.0765], ["Al", 0.6905, 0.0188, 0.1738], ["Al", 0.834, 0.7713, 0.3023], ["Ta", 0.8902, 0.6979, 0.869], ["O", 0.7926, 0.8907, 0.1901], ["Al", 0.7049, 0.1573, 0.6024], ["O", 0.739, 0.6011, 0.8828], ["O", 0.0309, 0.2756, 0.7323], ["O", 0.4649, 0.2637, 0.4241], ["Al", 0.4773, 0.4221, 0.4243], ["Al", 0.5887, 0.6626, 0.8465], ["O", 0.1279, 0.1026, 0.5969], ["O", 0.9747, 0.9592, 0.6762], ["O", 0.3077, 0.5487, 0.9778], ["Al", 0.5753, 0.1741, 0.3461], ["Al", 0.8315, 0.5197, 0.1592], ["O", 0.292, 0.8889, 0.6218], ["Al", 0.8083, 0.4415, 0.8582], ["O", 0.3264, 0.8148, 0.9967], ["N", 0.3833, 0.6688, 0.2027], ["N", 0.4097, 0.0578, 0.9618], ["Al", 0.178, 0.0128, 0.195], ["N", 0.1573, 0.2026, 0.9431], ["Al", 0.9711, 0.8264, 0.5932], ["N", 0.0904, 0.0585, 0.3328], ["O", 0.0959, 0.8566, 0.483], ["Al", 0.4146, 0.4409, 0.9454], ["Al", 0.0717, 0.564, 0.0021], ["Al", 0.8946, 0.9475, 0.0767], ["Al", 0.2288, 0.016, 0.6865], ["Al", 0.7997, 0.1681, 0.9071], ["Al", 0.7095, 0.5824, 0.3685], ["N", 0.569, 0.1838, 0.1805], ["O", 0.1065, 0.4162, 0.975], ["Al", 0.4114, 0.2141, 0.5791], ["Al", 0.2917, 0.6761, 0.0575], ["Al", 0.6234, 0.3068, 0.0839], ["O", 0.8732, 0.1606, 0.5408], ["O", 0.6198, 0.6543, 0.6769], ["O", 0.5593, 0.2096, 0.6542], ["O", 0.2278, 0.4383, 0.2], ["N", 0.3569, 0.6555, 0.6075], ["O", 0.3398, 0.135, 0.7107], ["O", 0.1606, 0.2666, 0.4051], ["N", 0.8731, 0.5859, 0.3104], ["O", 0.3743, 0.9827, 0.2215], ["N", 0.0669, 0.482, 0.5332], ["O", 0.2003, 0.8541, 0.2088], ["O", 0.0991, 0.7086, 0.6301], ["O", 0.5451, 0.7026, 0.0048], ["Al", 0.2217, 0.758, 0.5201], ["N", 0.5378, 0.4485, 0.0591], ["Ta", 0.6852, 0.9056, 0.4617], ["Al", 0.8289, 0.2298, 0.4062], ["Ta", 0.4703, 0.8827, 0.9529], ["O", 0.1406, 0.653, 0.1114], ["O", 0.7672, 0.3658, 0.1512], ["Ta", 0.9609, 0.1254, 0.685], ["Ta", 0.378, 0.5074, 0.6795], ["O", 0.7701, 0.5122, 0.5076], ["O", 0.9158, 0.5686, 0.0339], ["O", 0.6843, 0.7385, 0.3759], ["O", 0.5237, 0.4587, 0.5741], ["O", 0.2388, 0.1609, 0.1706], ["O", 0.6917, 0.0041, 0.5936], ["O", 0.0269, 0.2781, 0.1594], ["O", 0.3313, 0.825, 0.4097], ["O", 0.197, 0.0042, 0.8361], ["Al", 0.0871, 0.0535, 0.9336], ["Al", 0.3894, 0.9323, 0.5041], ["O", 0.9822, 0.8168, 0.2585], ["N", 0.8761, 0.3143, 0.9431], ["Ta", 0.0702, 0.5523, 0.689], ["N", 0.6356, 0.015, 0.343], ["Al", 0.666, 0.5113, 0.6278], ["O", 0.7052, 0.6174, 0.169], ["Al", 0.5868, 0.2892, 0.7898], ["Al", 0.1081, 0.7328, 0.2437], ["Al", 0.4593, 0.0728, 0.1244], ["Al", 0.3486, 0.8304, 0.2557], ["N", 0.516, 0.8165, 0.8048], ["O", 0.885, 0.8351, 0.9613], ["O", 0.4752, 0.5443, 0.8188], ["O", 0.8735, 0.1617, 0.2748], ["Al", 0.2798, 0.5612, 0.2871], ["Ta", 0.1956, 0.3077, 0.0989], ["O", 0.7829, 0.1687, 0.7439], ["Al", 0.2039, 0.3948, 0.4849], ["Al", 0.9275, 0.4894, 0.4367], ["O", 0.2164, 0.4946, 0.7458]]}, "structure_after_r2scan": {"lattice_angstrom": [[11.207, 0.206, -0.025], [0.206, 10.882, 0.195], [-0.025, 0.195, 11.269]], "sites_fractional": [["Al", 0.0278, 0.2289, 0.3136], ["O", 0.5634, 0.9414, 0.0955], ["Al", 0.4648, 0.7836, 0.6527], ["O", 0.688, 0.4119, 0.7446], ["O", 0.921, 0.504, 0.7711], ["O", 0.5222, 0.8669, 0.5249], ["O", 0.6452, 0.2463, 0.9283], ["Al", 0.0067, 0.9273, 0.3875], ["O", 0.9323, 0.346, 0.3854], ["Al", 0.1874, 0.1182, 0.4538], ["O", 0.431, 0.3258, 0.8185], ["Ta", 0.5381, 0.5869, 0.1389], ["N", 0.7984, 0.0923, 0.0629], ["N", 0.8715, 0.8607, 0.4585], ["Al", 0.8717, 0.2361, 0.1206], ["O", 0.8792, 0.7477, 0.7113], ["O", 0.0531, 0.6545, 0.8656], ["O", 0.318, 0.3486, 0.5904], ["O", 0.3256, 0.4732, 0.4015], ["O", 0.1575, 0.6389, 0.3318], ["O", 0.3427, 0.3031, 0.0061], ["O", 0.9524, 0.0889, 0.867], ["O", 0.5677, 0.5097, 0.3267], ["O", 0.3418, 0.0821, 0.4875], ["O", 0.6849, 0.2424, 0.4525], ["Al", 0.0305, 0.3019, 0.8917], ["Ta", 0.3196, 0.1741, 0.8769], ["O", 0.0479, 0.9898, 0.0745], ["Al", 0.6825, 0.0166, 0.1758], ["Al", 0.8411, 0.7727, 0.307], ["Ta", 0.8852, 0.6982, 0.8688], ["O", 0.7896, 0.8831, 0.1886], ["Al", 0.709, 0.1567, 0.6053], ["O", 0.7353, 0.6014, 0.8809], ["O", 0.0369, 0.2755, 0.7383], ["O", 0.4676, 0.2614, 0.4252], ["Al", 0.4761, 0.4244, 0.4265], ["Al", 0.5836, 0.6666, 0.8369], ["O", 0.1325, 0.1037, 0.599], ["O", 0.9822, 0.9568, 0.6856], ["O", 0.2991, 0.5531, 0.9691], ["Al", 0.5829, 0.1788, 0.3469], ["Al", 0.8313, 0.5231, 0.1574], ["O", 0.3127, 0.8812, 0.6356], ["Al", 0.8027, 0.44, 0.8534], ["O", 0.3242, 0.8276, 0.9926], ["N", 0.3766, 0.6619, 0.1948], ["N", 0.4102, 0.062, 0.9703], ["Al", 0.1538, 0.0178, 0.1934], ["N", 0.1563, 0.1947, 0.9502], ["Al", 0.9746, 0.8259, 0.6002], ["N", 0.0896, 0.0634, 0.3364], ["O", 0.1037, 0.8674, 0.497], ["Al", 0.4109, 0.4418, 0.9431], ["Al", 0.0753, 0.5671, 0.9995], ["Al", 0.8877, 0.9436, 0.0769], ["Al", 0.2448, 0.0157, 0.6833], ["Al", 0.8013, 0.1677, 0.9083], ["Al", 0.7063, 0.5853, 0.3588], ["N", 0.5636, 0.1767, 0.1825], ["O", 0.106, 0.4128, 0.9786], ["Al", 0.4156, 0.2095, 0.5783], ["Al", 0.2906, 0.6832, 0.0459], ["Al", 0.624, 0.2981, 0.0816], ["O", 0.8755, 0.1615, 0.545], ["O", 0.6062, 0.6641, 0.6729], ["O", 0.5626, 0.2096, 0.6547], ["O", 0.2294, 0.4297, 0.1892], ["N", 0.3509, 0.6546, 0.6144], ["O", 0.3499, 0.1323, 0.7104], ["O", 0.1608, 0.273, 0.4012], ["N", 0.8714, 0.5904, 0.3061], ["O", 0.4157, 0.959, 0.2751], ["N", 0.0638, 0.4835, 0.5351], ["O", 0.21, 0.8652, 0.2063], ["O", 0.1001, 0.7071, 0.6379], ["O", 0.538, 0.6977, 0.0008], ["Al", 0.2305, 0.7719, 0.5488], ["N", 0.53, 0.4413, 0.0601], ["Ta", 0.692, 0.903, 0.4699], ["Al", 0.8293, 0.2319, 0.4083], ["Ta", 0.4734, 0.8844, 0.9566], ["O", 0.1378, 0.6743, 0.0905], ["O", 0.7662, 0.3657, 0.1494], ["Ta", 0.9657, 0.1261, 0.6894], ["Ta", 0.3793, 0.5027, 0.6823], ["O", 0.766, 0.5166, 0.5038], ["O", 0.9193, 0.5733, 0.0365], ["O", 0.6876, 0.7443, 0.3761], ["O", 0.5221, 0.4616, 0.5717], ["O", 0.2662, 0.1316, 0.1656], ["O", 0.7, 0.9987, 0.6012], ["O", 0.0335, 0.2645, 0.1585], ["O", 0.3222, 0.8095, 0.4183], ["O", 0.2032, 0.0105, 0.8315], ["Al", 0.0904, 0.045, 0.9315], ["Al", 0.4076, 0.9413, 0.439], ["O", 0.9875, 0.8311, 0.2618], ["N", 0.8761, 0.3132, 0.9456], ["Ta", 0.0686, 0.5447, 0.6917], ["N", 0.6509, 0.0192, 0.3499], ["Al", 0.6601, 0.5217, 0.6217], ["O", 0.6975, 0.6142, 0.1711], ["Al", 0.5864, 0.291, 0.7865], ["Al", 0.1088, 0.7429, 0.2253], ["Al", 0.4402, 0.0698, 0.1438], ["Al", 0.3466, 0.8128, 0.2661], ["N", 0.5138, 0.8293, 0.805], ["O", 0.8796, 0.8367, 0.9594], ["O", 0.4756, 0.5433, 0.8206], ["O", 0.8746, 0.1668, 0.2778], ["Al", 0.2727, 0.5521, 0.2748], ["Ta", 0.1984, 0.2964, 0.0966], ["O", 0.7867, 0.1701, 0.7452], ["Al", 0.204, 0.3997, 0.4833], ["Al", 0.9257, 0.4961, 0.4381], ["O", 0.216, 0.4836, 0.7462]]}, "run_times": ["r²SCAN and HSE06 on the channel's crystal in our DFT code (8 atoms): 8 s on 16 vCPUs (Intel Xeon).", "melt, quench and vibrations of the glass with PET-MAD, 6 runs (117 atoms): 1,070 to 2,501 s each on 4 vCPUs (AMD EPYC, Intel Xeon).", "r²SCAN relaxation of the glass in our DFT code, 6 runs (117 atoms): 149 to 456 s each on 16 vCPUs (Intel Xeon).", "levels of the glass in our DFT code, once with HSE06 and twice with dielectric-dependent PBE0, 6 runs (117 atoms): 219 to 464 s each on 16 vCPUs (Intel Xeon).", "melt and quench of the insulator on the channel with PET-MAD, 10 runs (291 atoms): 753 to 1,647 s each on 16 vCPUs (AMD EPYC, Intel Xeon).", "r²SCAN relaxation of the stack in our DFT code, 10 runs (387 atoms): 202 to 472 s each on 16 vCPUs (Intel Xeon)."]}